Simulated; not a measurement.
{"material": "amorphous Zr₀.₇Al₀.₃O₁.₈₅ on Ge", "family": "amorphous insulators on silicon, germanium and other cubic channels", "design": {"channel": "Ge", "host": "Zr", "guest": "Al", "share": 0.3, "nitrogen": 0}, "what": "one periodic stack of amorphous Zr₀.₇Al₀.₃O₁.₈₅ and Ge(001), with two interfaces", "formula": "Al14Zr32Ge88O101", "method": "A stack is periodic, with two abrupt interfaces on Ge(001), and has no native oxide, interlayer, hydrogen or fixed charge. The insulator has just enough extra anions to take the electrons of the faces' cut bonds. The insulator was melted and quenched between the faces by the learned potential PET-MAD, with every mass set to 25 u, under restraints that keep the channel whole, its back bonds free of anions, the anions apart and the film unpolarised. Then r²SCAN relaxed it for up to about eight steps at one k-point, with the channel's inner planes held, and lined up the two sides by the potentials at their atoms. The insulator's edges are medians over 6 cells of the glass alone, which PET-MAD quenched and r²SCAN relaxed. They are from PBE0 with 1/ε∞ of exact exchange, in one snapshot of PET-MAD's zero-point and 300 K vibrations. The channel's edges are HSE06's at r²SCAN's lattice, with the valence edge raised as spin–orbit coupling raises r²SCAN's. The code is our DFT code, but for the channel's lattice and spin–orbit shift and the glass's ε∞, which are VASP's.", "check_against_measurements": {"summary": "This method failed its check, against internal photoemission from one group on 12 channels and photoemission from seven groups on silicon. Between channels, a change in the insulator's conduction edge over the channel's valence edge was 0.68 eV off (root mean square), where 0.5 was allowed and predicting no change gives 0.70. A change of insulator was 0.69 eV off for electrons, against 0.64, and 0.87 for holes, against 0.92. Without silica, both were about twice as far off as predicting no change. Against internal photoemission, the conduction edges of insulators other than silica lay 0.5 eV too low on silicon, on average, and 0.5 eV too high on germanium. Barriers for holes were 0.7 eV too high on average, and Al₂O₃'s and HfO₂'s on silicon 0.9 to 2.3 eV too high. Nine of the alloy channels weren't compared, SiGe among them. The channel's gap, which the barrier for electrons subtracts, is unchecked, as are the density, the permittivity and the bonds.", "properties": {}}, "caveats": ["The potential feels no long-range field, and it sets where the ions near the interface end up, and so the interface's dipole. Melting eight pairs again in r²SCAN moved their mean barriers by up to 0.7 eV, and the standard errors leave that out.", "A stack has a gap if r²SCAN gives it over 0.3 eV at its one k-point. The others are averaged in, and the mean is unsound if they are the majority.", "By our own rule, a cell is partly crystallised if its cations' strongest Bragg peak is over half a perfect crystal's. Glassy ones have 0.15 to 0.4 of it, and some lie between.", "The hybrid's gaps of these glasses can miss those of real films by about 2 eV either way. Silica's is 9.9 eV against a measured 8.9 (Afanas'ev and Stesmans, 2000)."], "this_stack": {"electron_barrier_ev": 2.724, "hole_barrier_ev": 2.688, "r2scan_gap_at_one_k_point_ev": 0.717}, "mean_of_all_stacks": {"electron_barrier_ev": 2.388, "hole_barrier_ev": 3.024, "percent_with_a_gap": 100.0}, "partly_crystallised": false, "strongest_bragg_peak_of_the_cations": 0.172, "mean_atom_of_the_channel_faces": {"bonds_to_insulator_anions": 2.0, "bonds_to_insulator_cations": 0.0, "bonds_along_the_face": 0.0, "share_with_under_four_bonds": 0.0}, "largest_force_left_ev_angstrom": 0.12, "quench_ps": 13.8, "structure_from_learned_potential": {"lattice_angstrom": [[11.361, 0.0, 0.0], [0.0, 11.361, 0.0], [0.0, 0.0, 31.507]], "sites_fractional": [["Ge", 0.0196, 0.0223, 0.4528], ["Ge", 0.2292, 0.2302, 0.4371], ["Ge", 0.0199, 0.5024, 0.4551], ["Ge", 0.2123, 0.7218, 0.4491], ["Ge", 0.5189, 0.0015, 0.457], ["Ge", 0.7323, 0.221, 0.4531], ["Ge", 0.5263, 0.5434, 0.4621], ["Ge", 0.7331, 0.7605, 0.4556], ["Ge", 0.1184, 0.3795, 0.4011], ["Ge", 0.3816, 0.1108, 0.4059], ["Ge", 0.1147, 0.8706, 0.4057], ["Ge", 0.3758, 0.6251, 0.4101], ["Ge", 0.6189, 0.3814, 0.415], ["Ge", 0.8721, 0.1207, 0.4052], ["Ge", 0.62, 0.8744, 0.4047], ["Ge", 0.8728, 0.6269, 0.414], ["Ge", 0.9946, 0.2486, 0.3599], ["Ge", 0.2493, 0.9925, 0.3614], ["Ge", 0.9902, 0.7454, 0.3621], ["Ge", 0.2546, 0.5021, 0.3613], ["Ge", 0.5011, 0.2517, 0.3641], ["Ge", 0.7479, 0.9969, 0.3605], ["Ge", 0.4948, 0.7482, 0.3617], ["Ge", 0.75, 0.4992, 0.3659], ["Ge", 0.125, 0.125, 0.3155], ["Ge", 0.375, 0.375, 0.3155], ["Ge", 0.125, 0.625, 0.3155], ["Ge", 0.375, 0.875, 0.3155], ["Ge", 0.625, 0.125, 0.3155], ["Ge", 0.875, 0.375, 0.3155], ["Ge", 0.625, 0.625, 0.3155], ["Ge", 0.875, 0.875, 0.3155], ["Ge", 0.0, 0.0, 0.2704], ["Ge", 0.25, 0.25, 0.2704], ["Ge", 0.0, 0.5, 0.2704], ["Ge", 0.25, 0.75, 0.2704], ["Ge", 0.5, 0.0, 0.2704], ["Ge", 0.75, 0.25, 0.2704], ["Ge", 0.5, 0.5, 0.2704], ["Ge", 0.75, 0.75, 0.2704], ["Ge", 0.125, 0.375, 0.2254], ["Ge", 0.375, 0.125, 0.2254], ["Ge", 0.125, 0.875, 0.2254], ["Ge", 0.375, 0.625, 0.2254], ["Ge", 0.625, 0.375, 0.2254], ["Ge", 0.875, 0.125, 0.2254], ["Ge", 0.625, 0.875, 0.2254], ["Ge", 0.875, 0.625, 0.2254], ["Ge", 0.0, 0.25, 0.1803], ["Ge", 0.25, 0.0, 0.1803], ["Ge", 0.0, 0.75, 0.1803], ["Ge", 0.25, 0.5, 0.1803], ["Ge", 0.5, 0.25, 0.1803], ["Ge", 0.75, 0.0, 0.1803], ["Ge", 0.5, 0.75, 0.1803], ["Ge", 0.75, 0.5, 0.1803], ["Ge", 0.125, 0.125, 0.1352], ["Ge", 0.375, 0.375, 0.1352], ["Ge", 0.125, 0.625, 0.1352], ["Ge", 0.375, 0.875, 0.1352], ["Ge", 0.625, 0.125, 0.1352], ["Ge", 0.875, 0.375, 0.1352], ["Ge", 0.625, 0.625, 0.1352], ["Ge", 0.875, 0.875, 0.1352], ["Ge", 0.0061, 0.9962, 0.0897], ["Ge", 0.2491, 0.2526, 0.0932], ["Ge", 0.9982, 0.5008, 0.0898], ["Ge", 0.2508, 0.7486, 0.0882], ["Ge", 0.5005, 0.0039, 0.088], ["Ge", 0.7514, 0.2505, 0.087], ["Ge", 0.4989, 0.5025, 0.0888], ["Ge", 0.7421, 0.7586, 0.0918], ["Ge", 0.1235, 0.3673, 0.0481], ["Ge", 0.379, 0.1442, 0.0473], ["Ge", 0.1279, 0.8714, 0.0417], ["Ge", 0.3738, 0.6268, 0.0415], ["Ge", 0.6248, 0.3821, 0.0423], ["Ge", 0.8938, 0.1292, 0.0446], ["Ge", 0.6218, 0.8747, 0.042], ["Ge", 0.8698, 0.6365, 0.0502], ["Ge", 0.0462, 0.2215, 0.9961], ["Ge", 0.2543, 0.0171, 0.0069], ["Ge", 0.9678, 0.7686, 0.9987], ["Ge", 0.2372, 0.4938, 0.0032], ["Ge", 0.4608, 0.3012, 0.9983], ["Ge", 0.7715, 0.9955, 0.0053], ["Ge", 0.5261, 0.7226, 0.9945], ["Ge", 0.7467, 0.5244, 0.0028], ["O", 0.951, 0.7005, 0.9464], ["O", 0.2912, 0.475, 0.6347], ["Al", 0.5195, 0.2357, 0.7446], ["Zr", 0.3073, 0.2332, 0.5363], ["Zr", 0.7712, 0.1105, 0.6309], ["O", 0.634, 0.6523, 0.4772], ["O", 0.4889, 0.294, 0.6547], ["Al", 0.8861, 0.4979, 0.6131], ["O", 0.6608, 0.2078, 0.767], ["Al", 0.2113, 0.1847, 0.7042], ["O", 0.9792, 0.8525, 0.881], ["O", 0.6815, 0.6126, 0.7539], ["O", 0.5978, 0.7681, 0.6085], ["Zr", 0.2535, 0.9248, 0.641], ["O", 0.1873, 0.9621, 0.8189], ["O", 0.7739, 0.2649, 0.8926], ["O", 0.1239, 0.2759, 0.6684], ["O", 0.8572, 0.9292, 0.7616], ["Zr", 0.4021, 0.9241, 0.9121], ["O", 0.0036, 0.3983, 0.6015], ["Al", 0.6617, 0.8995, 0.8786], ["O", 0.801, 0.964, 0.8925], ["Zr", 0.414, 0.4319, 0.68], ["O", 0.8988, 0.4561, 0.7183], ["Al", 0.61, 0.9984, 0.7022], ["Zr", 0.6916, 0.2745, 0.827], ["O", 0.4182, 0.9553, 0.598], ["O", 0.6339, 0.4262, 0.8009], ["O", 0.8018, 0.4181, 0.5703], ["O", 0.6563, 0.2419, 0.6064], ["O", 0.8689, 0.2378, 0.6596], ["O", 0.8277, 0.4042, 0.8301], ["O", 0.0953, 0.9006, 0.6822], ["O", 0.1225, 0.5461, 0.9709], ["O", 0.2938, 0.2537, 0.9098], ["O", 0.2443, 0.4605, 0.8841], ["O", 0.6823, 0.9967, 0.5717], ["Al", 0.5733, 0.9161, 0.6018], ["O", 0.9927, 0.0891, 0.7133], ["Al", 0.8951, 0.3543, 0.8761], ["Zr", 0.0727, 0.6551, 0.7713], ["O", 0.5446, 0.4946, 0.6024], ["O", 0.124, 0.6094, 0.4734], ["Zr", 0.9322, 0.3064, 0.5461], ["O", 0.8961, 0.6251, 0.7855], ["O", 0.513, 0.8361, 0.8654], ["Zr", 0.6456, 0.1673, 0.9204], ["O", 0.343, 0.5168, 0.7386], ["O", 0.9928, 0.4604, 0.8969], ["Zr", 0.8765, 0.948, 0.8307], ["O", 0.6477, 0.0922, 0.4752], ["O", 0.1054, 0.2337, 0.5556], ["O", 0.252, 0.0594, 0.5326], ["O", 0.9635, 0.6238, 0.6283], ["Zr", 0.395, 0.5376, 0.5676], ["O", 0.0023, 0.259, 0.8542], ["O", 0.2007, 0.2399, 0.824], ["O", 0.5501, 0.2567, 0.8659], ["O", 0.9755, 0.0015, 0.5081], ["O", 0.2717, 0.4104, 0.5564], ["Zr", 0.9725, 0.3026, 0.7039], ["O", 0.5567, 0.6479, 0.8285], ["O", 0.4787, 0.6099, 0.6806], ["O", 0.2567, 0.8341, 0.9018], ["O", 0.7453, 0.498, 0.6399], ["O", 0.7074, 0.8682, 0.8237], ["Al", 0.3667, 0.0043, 0.7249], ["O", 0.5944, 0.0154, 0.6455], ["O", 0.1881, 0.6755, 0.8304], ["Al", 0.8624, 0.8289, 0.9184], ["O", 0.8891, 0.1303, 0.5704], ["O", 0.3127, 0.2956, 0.477], ["Zr", 0.785, 0.0306, 0.5232], ["Zr", 0.1408, 0.3151, 0.8928], ["O", 0.7217, 0.7599, 0.9035], ["Zr", 0.4186, 0.3645, 0.891], ["Al", 0.9839, 0.5392, 0.9445], ["Zr", 0.3163, 0.7003, 0.7122], ["O", 0.3786, 0.4634, 0.8194], ["O", 0.1385, 0.6036, 0.7119], ["O", 0.7439, 0.7339, 0.6817], ["Al", 0.2418, 0.5336, 0.8357], ["O", 0.1059, 0.0582, 0.6245], ["O", 0.3736, 0.8717, 0.6956], ["Zr", 0.4717, 0.1652, 0.6145], ["O", 0.472, 0.9367, 0.5039], ["Al", 0.0027, 0.0162, 0.6633], ["Zr", 0.5122, 0.5378, 0.7745], ["Zr", 0.803, 0.484, 0.7717], ["Zr", 0.274, 0.3605, 0.7709], ["O", 0.9644, 0.7503, 0.7228], ["Zr", 0.0582, 0.7106, 0.6696], ["O", 0.2986, 0.2183, 0.6054], ["O", 0.7107, 0.1086, 0.9747], ["O", 0.5803, 0.0095, 0.9077], ["O", 0.1215, 0.2678, 0.7495], ["O", 0.2987, 0.0754, 0.6746], ["Zr", 0.3331, 0.8735, 0.5406], ["O", 0.7832, 0.1041, 0.8213], ["O", 0.8532, 0.4782, 0.9667], ["O", 0.2328, 0.7419, 0.6538], ["O", 0.2299, 0.0634, 0.7472], ["O", 0.3514, 0.4038, 0.9782], ["O", 0.362, 0.9693, 0.9718], ["Zr", 0.1786, 0.3512, 0.6113], ["O", 0.1951, 0.7898, 0.7514], ["O", 0.4966, 0.0944, 0.7195], ["Al", 0.671, 0.3965, 0.6029], ["O", 0.7388, 0.0807, 0.6999], ["O", 0.0162, 0.824, 0.802], ["Zr", 0.788, 0.7618, 0.7397], ["O", 0.4428, 0.711, 0.7619], ["O", 0.2506, 0.8141, 0.4903], ["O", 0.5294, 0.3898, 0.7314], ["O", 0.1422, 0.1025, 0.9827], ["O", 0.146, 0.4836, 0.7944], ["O", 0.864, 0.8839, 0.9752], ["O", 0.8118, 0.217, 0.5024], ["O", 0.4694, 0.5063, 0.5115], ["O", 0.978, 0.4162, 0.4988], ["Zr", 0.092, 0.05, 0.5611], ["O", 0.4197, 0.961, 0.7822], ["O", 0.1168, 0.1425, 0.4624], ["Zr", 0.535, 0.8293, 0.7948], ["O", 0.7718, 0.8688, 0.4939], ["O", 0.8765, 0.973, 0.6383], ["Zr", 0.8226, 0.1081, 0.7553], ["O", 0.5053, 0.5106, 0.9064], ["O", 0.039, 0.283, 0.9459], ["O", 0.9988, 0.0686, 0.7972], ["O", 0.4706, 0.2042, 0.5533], ["O", 0.6283, 0.8792, 0.7392], ["Zr", 0.5691, 0.6648, 0.8909], ["Al", 0.0446, 0.2218, 0.8], ["O", 0.3193, 0.2978, 0.7125], ["O", 0.3662, 0.7059, 0.5617], ["O", 0.6412, 0.6217, 0.9778], ["O", 0.407, 0.2297, 0.7852], ["Zr", 0.3143, 0.0894, 0.8151], ["O", 0.9055, 0.2666, 0.7666], ["O", 0.3658, 0.0506, 0.8712], ["Zr", 0.6287, 0.6418, 0.6477], ["Zr", 0.1417, 0.8299, 0.8558], ["Zr", 0.0797, 0.9405, 0.7556], ["O", 0.186, 0.892, 0.5803], ["O", 0.518, 0.2707, 0.9469], ["O", 0.4849, 0.7618, 0.9422]]}, "structure_after_r2scan": {"lattice_angstrom": [[11.361, 0.0, 0.0], [0.0, 11.361, 0.0], [0.0, 0.0, 31.507]], "sites_fractional": [["Ge", 0.0211, 0.0225, 0.4505], ["Ge", 0.2317, 0.2301, 0.4357], ["Ge", 0.0198, 0.501, 0.453], ["Ge", 0.2119, 0.7213, 0.4475], ["Ge", 0.5187, 0.001, 0.4538], ["Ge", 0.732, 0.2191, 0.4508], ["Ge", 0.5268, 0.5406, 0.46], ["Ge", 0.7332, 0.7577, 0.4528], ["Ge", 0.1204, 0.3785, 0.4003], ["Ge", 0.3813, 0.1117, 0.4045], ["Ge", 0.1157, 0.8699, 0.4046], ["Ge", 0.3763, 0.625, 0.4099], ["Ge", 0.6192, 0.3803, 0.4141], ["Ge", 0.8721, 0.1199, 0.4042], ["Ge", 0.6204, 0.8728, 0.4031], ["Ge", 0.8739, 0.6258, 0.4133], ["Ge", 0.9953, 0.2483, 0.3591], ["Ge", 0.2494, 0.9923, 0.3604], ["Ge", 0.9906, 0.7451, 0.3611], ["Ge", 0.2547, 0.5024, 0.3604], ["Ge", 0.5013, 0.2513, 0.3628], ["Ge", 0.7479, 0.9967, 0.3594], ["Ge", 0.4942, 0.7472, 0.3604], ["Ge", 0.7505, 0.4991, 0.3648], ["Ge", 0.125, 0.125, 0.3155], ["Ge", 0.375, 0.375, 0.3155], ["Ge", 0.125, 0.625, 0.3155], ["Ge", 0.375, 0.875, 0.3155], ["Ge", 0.625, 0.125, 0.3155], ["Ge", 0.875, 0.375, 0.3155], ["Ge", 0.625, 0.625, 0.3155], ["Ge", 0.875, 0.875, 0.3155], ["Ge", 0.0, 0.0, 0.2704], ["Ge", 0.25, 0.25, 0.2704], ["Ge", 0.0, 0.5, 0.2704], ["Ge", 0.25, 0.75, 0.2704], ["Ge", 0.5, 0.0, 0.2704], ["Ge", 0.75, 0.25, 0.2704], ["Ge", 0.5, 0.5, 0.2704], ["Ge", 0.75, 0.75, 0.2704], ["Ge", 0.125, 0.375, 0.2254], ["Ge", 0.375, 0.125, 0.2254], ["Ge", 0.125, 0.875, 0.2254], ["Ge", 0.375, 0.625, 0.2254], ["Ge", 0.625, 0.375, 0.2254], ["Ge", 0.875, 0.125, 0.2254], ["Ge", 0.625, 0.875, 0.2254], ["Ge", 0.875, 0.625, 0.2254], ["Ge", 0.0, 0.25, 0.1803], ["Ge", 0.25, 0.0, 0.1803], ["Ge", 0.0, 0.75, 0.1803], ["Ge", 0.25, 0.5, 0.1803], ["Ge", 0.5, 0.25, 0.1803], ["Ge", 0.75, 0.0, 0.1803], ["Ge", 0.5, 0.75, 0.1803], ["Ge", 0.75, 0.5, 0.1803], ["Ge", 0.125, 0.125, 0.1352], ["Ge", 0.375, 0.375, 0.1352], ["Ge", 0.125, 0.625, 0.1352], ["Ge", 0.375, 0.875, 0.1352], ["Ge", 0.625, 0.125, 0.1352], ["Ge", 0.875, 0.375, 0.1352], ["Ge", 0.625, 0.625, 0.1352], ["Ge", 0.875, 0.875, 0.1352], ["Ge", 0.006, 0.9964, 0.0898], ["Ge", 0.2498, 0.2518, 0.0929], ["Ge", 0.9994, 0.4995, 0.0898], ["Ge", 0.2514, 0.7475, 0.0881], ["Ge", 0.5011, 0.0028, 0.088], ["Ge", 0.7515, 0.2496, 0.0874], ["Ge", 0.4992, 0.502, 0.0883], ["Ge", 0.7432, 0.7577, 0.0914], ["Ge", 0.124, 0.3667, 0.047], ["Ge", 0.3776, 0.1408, 0.0464], ["Ge", 0.1272, 0.8703, 0.0415], ["Ge", 0.3739, 0.6253, 0.04], ["Ge", 0.6262, 0.3809, 0.0415], ["Ge", 0.8936, 0.1293, 0.0443], ["Ge", 0.6222, 0.8736, 0.0408], ["Ge", 0.8706, 0.6341, 0.0495], ["Ge", 0.0451, 0.2207, 0.9953], ["Ge", 0.25, 0.0166, 0.0061], ["Ge", 0.9661, 0.7676, 0.998], ["Ge", 0.24, 0.4897, 0.0015], ["Ge", 0.4622, 0.2977, 0.998], ["Ge", 0.7729, 0.9939, 0.0053], ["Ge", 0.5274, 0.7213, 0.9936], ["Ge", 0.7476, 0.5244, 0.0018], ["O", 0.9546, 0.7007, 0.9455], ["O", 0.294, 0.4725, 0.632], ["Al", 0.5235, 0.2344, 0.7422], ["Zr", 0.3103, 0.2279, 0.5347], ["Zr", 0.7741, 0.1066, 0.6287], ["O", 0.634, 0.6497, 0.4741], ["O", 0.4913, 0.2908, 0.6526], ["Al", 0.8877, 0.4938, 0.6118], ["O", 0.6644, 0.2072, 0.7648], ["Al", 0.2172, 0.1828, 0.7011], ["O", 0.9816, 0.8545, 0.88], ["O", 0.6833, 0.6087, 0.751], ["O", 0.6017, 0.7637, 0.6059], ["Zr", 0.2551, 0.9223, 0.6393], ["O", 0.1904, 0.9573, 0.8155], ["O", 0.7754, 0.2643, 0.8905], ["O", 0.1273, 0.2724, 0.6657], ["O", 0.859, 0.9276, 0.7602], ["Zr", 0.4029, 0.923, 0.9106], ["O", 0.0065, 0.398, 0.5985], ["Al", 0.6633, 0.8974, 0.8772], ["O", 0.8015, 0.9634, 0.8912], ["Zr", 0.418, 0.4308, 0.6772], ["O", 0.898, 0.4482, 0.7153], ["Al", 0.6144, 0.9952, 0.7004], ["Zr", 0.6908, 0.2731, 0.8255], ["O", 0.4213, 0.9503, 0.5957], ["O", 0.6347, 0.4235, 0.7987], ["O", 0.8028, 0.4131, 0.5693], ["O", 0.658, 0.2364, 0.605], ["O", 0.8748, 0.2329, 0.6558], ["O", 0.8295, 0.3998, 0.8273], ["O", 0.0982, 0.899, 0.6804], ["O", 0.1258, 0.5385, 0.9678], ["O", 0.2917, 0.2468, 0.9086], ["O", 0.2483, 0.4544, 0.8818], ["O", 0.6843, 0.9922, 0.5692], ["Al", 0.5765, 0.9117, 0.5996], ["O", 0.9945, 0.0868, 0.7113], ["Al", 0.8966, 0.3535, 0.8738], ["Zr", 0.0745, 0.6523, 0.7699], ["O", 0.5459, 0.4899, 0.6009], ["O", 0.1249, 0.607, 0.4707], ["Zr", 0.9325, 0.3037, 0.5439], ["O", 0.8977, 0.6203, 0.7817], ["O", 0.5152, 0.8335, 0.8637], ["Zr", 0.6496, 0.1639, 0.9189], ["O", 0.3458, 0.5163, 0.735], ["O", 0.9926, 0.4606, 0.895], ["Zr", 0.8779, 0.9474, 0.8292], ["O", 0.6477, 0.0904, 0.4721], ["O", 0.1059, 0.2307, 0.5538], ["O", 0.2498, 0.0568, 0.5298], ["O", 0.9631, 0.6203, 0.6275], ["Zr", 0.3976, 0.5342, 0.5655], ["O", 0.0055, 0.2596, 0.852], ["O", 0.203, 0.2359, 0.8209], ["O", 0.551, 0.2555, 0.8655], ["O", 0.9772, 0.9994, 0.5054], ["O", 0.2745, 0.4067, 0.554], ["Zr", 0.9763, 0.2962, 0.7014], ["O", 0.5603, 0.6472, 0.8265], ["O", 0.4808, 0.6099, 0.6775], ["O", 0.2632, 0.8269, 0.8979], ["O", 0.7466, 0.4945, 0.6383], ["O", 0.709, 0.8676, 0.8223], ["Al", 0.3715, 0.0023, 0.7224], ["O", 0.5979, 0.0095, 0.6436], ["O", 0.1853, 0.671, 0.8289], ["Al", 0.8644, 0.8295, 0.9172], ["O", 0.8904, 0.1268, 0.5674], ["O", 0.3163, 0.2918, 0.476], ["Zr", 0.7857, 0.0281, 0.5204], ["Zr", 0.1408, 0.3131, 0.8919], ["O", 0.7243, 0.7587, 0.9021], ["Zr", 0.42, 0.3587, 0.8933], ["Al", 0.9849, 0.5383, 0.943], ["Zr", 0.3188, 0.6977, 0.7102], ["O", 0.3795, 0.4642, 0.8154], ["O", 0.1388, 0.6011, 0.7103], ["O", 0.7477, 0.7337, 0.6801], ["Al", 0.2438, 0.5301, 0.8337], ["O", 0.1088, 0.0557, 0.6229], ["O", 0.3758, 0.8698, 0.6931], ["Zr", 0.4711, 0.1594, 0.6138], ["O", 0.4691, 0.9345, 0.5], ["Al", 0.0051, 0.0137, 0.6615], ["Zr", 0.5138, 0.5366, 0.7727], ["Zr", 0.804, 0.4786, 0.7687], ["Zr", 0.277, 0.3585, 0.7684], ["O", 0.9674, 0.7521, 0.7213], ["Zr", 0.0593, 0.7077, 0.6682], ["O", 0.2998, 0.2157, 0.6031], ["O", 0.7148, 0.1038, 0.9724], ["O", 0.5809, 0.0076, 0.9059], ["O", 0.1252, 0.265, 0.7468], ["O", 0.3076, 0.0753, 0.6712], ["Zr", 0.3337, 0.8709, 0.5383], ["O", 0.7842, 0.103, 0.8195], ["O", 0.8518, 0.4802, 0.9642], ["O", 0.2337, 0.7399, 0.6519], ["O", 0.2331, 0.0605, 0.7434], ["O", 0.3538, 0.3984, 0.9756], ["O", 0.3525, 0.971, 0.9684], ["Zr", 0.1805, 0.3497, 0.6085], ["O", 0.1965, 0.7869, 0.7492], ["O", 0.5018, 0.0927, 0.717], ["Al", 0.6717, 0.3914, 0.602], ["O", 0.7431, 0.0778, 0.6978], ["O", 0.0169, 0.8208, 0.8007], ["Zr", 0.791, 0.7589, 0.7383], ["O", 0.4456, 0.7099, 0.7596], ["O", 0.2433, 0.8135, 0.4896], ["O", 0.5318, 0.3882, 0.7289], ["O", 0.1359, 0.099, 0.9817], ["O", 0.1492, 0.4807, 0.7919], ["O", 0.8652, 0.8834, 0.9743], ["O", 0.811, 0.2152, 0.4999], ["O", 0.4735, 0.5009, 0.5097], ["O", 0.9768, 0.4142, 0.4966], ["Zr", 0.0916, 0.047, 0.5594], ["O", 0.4228, 0.9599, 0.7793], ["O", 0.1158, 0.1441, 0.4595], ["Zr", 0.5368, 0.8275, 0.7934], ["O", 0.7715, 0.8677, 0.4906], ["O", 0.8808, 0.9701, 0.6353], ["Zr", 0.825, 0.1062, 0.7537], ["O", 0.5033, 0.5101, 0.9043], ["O", 0.0377, 0.2805, 0.9445], ["O", 0.0012, 0.0664, 0.7956], ["O", 0.4723, 0.1945, 0.5523], ["O", 0.6314, 0.8771, 0.7378], ["Zr", 0.5708, 0.6633, 0.8895], ["Al", 0.0478, 0.2197, 0.7979], ["O", 0.3214, 0.2979, 0.7097], ["O", 0.3686, 0.7028, 0.5584], ["O", 0.641, 0.6199, 0.9766], ["O", 0.4101, 0.227, 0.7821], ["Zr", 0.3161, 0.0867, 0.8125], ["O", 0.9105, 0.2625, 0.7645], ["O", 0.3679, 0.0475, 0.8683], ["Zr", 0.6328, 0.64, 0.6461], ["Zr", 0.1427, 0.828, 0.8538], ["Zr", 0.082, 0.937, 0.7539], ["O", 0.1883, 0.8902, 0.5788], ["O", 0.5202, 0.2657, 0.9464], ["O", 0.4878, 0.7624, 0.9411]]}, "definitions": "The barrier for holes is the channel's valence edge less the insulator's, and that for electrons is the insulator's conduction edge less the channel's. By our own rule, the glass's valence edge passes over one filled level for every 20 anions, which in oxides usually puts it 0.2 to 0.7 eV under the highest, and with nitrogen can put it further. Its conduction edge passes over up to as many empty levels that are spread over fewer than ten atoms.", "run_times": ["r²SCAN and HSE06 on the channel's crystal in our DFT code (8 atoms): 44 s on 16 vCPUs (Intel Xeon).", "melt, quench and vibrations of the glass with PET-MAD, 6 runs (114 atoms): 1,701 to 1,749 s each on 4 vCPUs (AMD EPYC).", "r²SCAN relaxation of the glass in our DFT code, 6 runs (114 atoms): 88 to 669 s each on 16 vCPUs (AMD EPYC).", "levels of the glass in our DFT code, once with HSE06 and twice with dielectric-dependent PBE0, 6 runs (114 atoms): 209 to 320 s each on 16 vCPUs (AMD EPYC).", "melt and quench of the insulator on the channel with PET-MAD, 10 runs (235 atoms): 766 to 2,426 s each on 16 vCPUs (AMD EPYC, Intel Xeon).", "r²SCAN relaxation of the stack in our DFT code, 10 runs (235 atoms): 238 to 971 s each on 16 vCPUs (AMD EPYC, Intel Xeon)."]}